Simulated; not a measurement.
{"formula": "FePt4ZnGa2", "space_group": "P4/mmm", "property": "magnetocrystalline anisotropy and orbital moments", "method": {"name": "r²SCAN with spin–orbit coupling, in the projected form, by second variation, summed by tetrahedra", "program": "dft", "known_error": "On 20 ferromagnetic metals in our tests, given their measured structures and orders, it had the measured easy direction for 16 and the anisotropy constant within a factor of two for 10, but another order can reverse its sign. r²SCAN has no unique form for spins that can tilt. On 60 random magnets with small cells, in the DFT code but with smearing, older PAW data and coarser k-meshes, the spin–orbit part in its multicollinear form, which we trust less, differed from the projected form's by a median of 21%, and had the other sign for 6. In the projected form, second variation came within 10% of self-consistent runs for 56 of the 58 of those that had both."}, "notes": ["With so heavy an element, second variation can be a third off a self-consistent result.", "The anisotropy is for 0 K, and includes the dipolar energy. We haven't tested the orbital moments against measurements.", "The remaining notes are on the crystal's structure and ground state.", "r²SCAN puts the magnetic metals Cr, Fe and Co too low in energy beside many of their compounds, so one that has been made can seem unstable, most of all where that element is among its competing phases.", "r²SCAN can give a metal moments that are too large, or that the real one lacks, and can choose the wrong order."], "structure": {"cell": {"a": 4.544, "c": 5.597}, "sites": [["Fe", "1a", 0, 0, 0], ["Pt", "4i", 0, 0.5, 0.2476], ["Zn", "1d", 0.5, 0.5, 0.5], ["Ga", "1b", 0, 0, 0.5], ["Ga", "1c", 0.5, 0.5, 0]], "relaxed_in": "r²SCAN", "starting_structure": "a calculated one from the Open Quantum Materials Database"}, "values": {"anisotropy_constant_MJ_per_m3": 5.13, "anisotropy_energy_meV_per_magnetic_atom": 3.7, "easy_axis": "c", "direction_is_clear_of_the_k_point_error": true, "orbital_moments_μB": {"spins along c": {"Fe": 0.014, "Pt": 0.019}, "spins along a": {"Fe": 0.067, "Pt": 0.023}}}, "ground_state": {"method": "r²SCAN", "program": "dft", "energy_above_hull_meV_per_atom": 69, "magnetic_order": "antiferromagnetic"}, "notes_on_the_results": {"notes": ["In the calculated order, spins are parallel out to 4.54 Å, and opposed in all of the Fe–Fe pairs at 5.60 Å and in none at 6.43 Å. The real crystal's pattern can be another.", "Spin–orbit coupling is added to the collinear state by second variation. In r²SCAN the spin moments within atomic spheres are Fe ±3.30, Pt ±0.08 μB.", "The easy axis is c. Spins at right angles to it, along a, cost 3.70 meV per magnetic atom more, so K = 5.13 MJ/m³, to within about 0.13 from the k-points and how they are summed.", "In meV per magnetic atom, the energy along a less that along c is made of +3.57 from spin–orbit coupling in second variation with smearing, +0.18 from removing the smearing and −0.05 from the dipolar fields between the atoms (without a sample's shape). Half the change in each element's spin–orbit energy is Fe −0.76, Pt +4.11, Zn −0.01, Ga +0.06. That splits what two elements cause together equally between them, and would add up to the first part if second order were exact.", "Orbital moments are means over a site's atoms, projected on orthogonalised (Löwdin) atomic orbitals, in second variation, and positive where parallel to the atom's spin.", "The dipolar part is summed over the spin density of the run without spin–orbit coupling. It leaves out each atom's field on itself, taking an atom to be all the points that lie nearest to it.", "In its projected form, r²SCAN sees the spin density only along the direction that is being tested, so a tilt of the spins away from that direction has no exchange field.", "The finest k-mesh has 1,728 points. The directions' energies are summed on it by tetrahedra, which have no smearing but converge more slowly with the k-mesh. The density, the spin and orbital moments and the elements' shares have a Gaussian smearing of 0.1 eV. The PAW data and the cutoff, of 627 eV, are the defaults of the DFT code."]}, "run_times": {"this_property": ["r²SCAN single point (16 atoms, 216 k-points, spin-polarised): 30 s on 8 vCPUs (Intel Xeon).", "NumPy and SciPy, dipolar sum over the spin density: 9 s on 8 vCPUs (Intel Xeon).", "r²SCAN single point with force-theorem magnetic anisotropy, continued from the converged state (16 atoms, 216 k-points, 1,728-point k-mesh for the non-self-consistent bands, spin-polarised): 8.0 min on 8 vCPUs (Intel Xeon).", "Together these used 69 vCPU-minutes."]}}